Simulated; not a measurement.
{"formula": "Rb2Li2BaF7", "space_group": "I4/mmm", "property": "relaxed structure and formation energy", "method": {"name": "r²SCAN", "program": "dft", "known_error": "On oxides and halides in our tests, it missed measured formation enthalpies by 0.07 eV per atom and volumes by 1% on average. Its competing phases and elements may have used any of our builds. Put on one zero, their energies agreed within 0.13 meV per atom in nine of ten, but about one magnetic run in fifty ended in another state."}, "notes": ["A learned potential took the relaxation's first steps, and DFT finished it. No distortion of lower symmetry was looked for, except any that an order of spins or orbitals brings, so the crystal may be unstable against one.", "The hull is built from a list of measured and predicted phases of these elements, in the same method. Most of those were relaxed by a learned potential and then loosely by DFT, which in a few left the potential's cell as it was.", "The states at the Fermi level are averaged over about 0.1 eV.", "A label such as F1 counts that element's sites, in the structure's order.", "The formation energy is relative to bcc Rb, bcc Li, bcc Ba and F₂ molecules.", "Our list of phases has no other structure of this formula, so none was compared.", "r²SCAN can give a metal moments that are too large, or that the real one lacks, and can choose the wrong order."], "caution": "Some of these results are doubtful; see the notes after them.", "values": {"formation_energy_eV_per_atom": -3.06, "energy_above_hull_meV_per_atom": 38, "cohesive_energy_eV_per_atom": 4.13, "band_gap_eV": 0.0, "states_at_fermi_level_per_eV_per_atom": 1.03, "unenhanced_sommerfeld_coefficient_mJ_per_K2_per_mol_of_atoms": 2.44, "density_g_per_cm3": 4.29, "volume_Å3_per_atom": 14.67, "magnetic_order": "ferromagnetic", "kind_of_order_is_decided_in_this_method": false, "net_moment_μB_per_formula_unit": 1.0, "dimensions_of_bonding": 3, "is_polar": false, "nearest_neighbours_Å": {"Li–F": 1.97, "Ba–F": 2.76, "Rb–F": 2.85}, "neighbours": {"Rb": "9 F (4 at 2.85, 1 at 2.86 and 4 at 2.88 Å)", "Li": "6 F (1 at 1.97, 4 at 2.02 and 1 at 2.09 Å) [LiF₆ octahedron, angles 84 to 96°]", "Ba": "12 F (8 at 2.76 and 4 at 2.85 Å) [BaF₁₂ cuboctahedron]", "F1": "2 Li at 2.09 Å (180° apart) and 4 Ba at 2.85 Å", "F2": "1 Li at 1.97 Å and 5 Rb (4 at 2.85 and 1 at 2.86 Å)", "F3": "2 Li at 2.02 Å (168° apart), 2 Ba at 2.76 Å and 2 Rb at 2.88 Å"}, "shortest_distances_of_other_pairs_Å": {"Rb–Li": 3.4, "Li–Ba": 3.53, "Rb–Ba": 3.95}, "lowest_mixture_of_other_formulas": [{"formula": "LiBaF3", "space_group": "Pm-3m", "share_of_atoms": 0.417, "formation_energy_eV_per_atom": -3.796, "structure_is_from": "the Materials Project"}, {"formula": "RbF2", "space_group": "I4/mmm", "share_of_atoms": 0.25, "formation_energy_eV_per_atom": -2.038, "structure_is_from": "Alexandria"}, {"formula": "LiF", "space_group": "Fm-3m", "share_of_atoms": 0.167, "formation_energy_eV_per_atom": -3.171, "structure_is_from": "the Materials Project"}, {"formula": "RbF", "space_group": "Fm-3m", "share_of_atoms": 0.167, "formation_energy_eV_per_atom": -2.87, "structure_is_from": "the Materials Project"}], "energy_above_that_mixture_meV_per_atom": 38}, "structure": {"cell": {"a": 4.025, "c": 21.739}, "sites": [["Rb", "4e", 0, 0, 0.1816], ["Li", "4e", 0, 0, 0.4038], ["Ba", "2a", 0, 0, 0], ["F", "2b", 0, 0, 0.5], ["F", "4e", 0, 0, 0.3132], ["F", "8g", 0, 0.5, 0.0867]], "relaxed_in": "r²SCAN", "before_relaxation": {"source": "a calculated one from the Alexandria database", "space_group": "I4/mmm", "cell": {"a": 4.107, "c": 22.132}, "sites": [["Rb", "4e", 0, 0, 0.1816], ["Li", "4e", 0, 0, 0.4037], ["Ba", "2a", 0, 0, 0], ["F", "2b", 0, 0, 0.5], ["F", "4e", 0, 0, 0.3123], ["F", "8g", 0, 0.5, 0.0863]]}}, "notes_on_the_results": {"notes": ["Through its 6 F, Li shares faces with 4 Ba, and corners with 5 Li (Li–F–Li 168 to 180°). Through its 12 F, Ba shares faces with 8 Li and 4 Ba, and corners with 4 Ba. That count leaves out Rb.", "The magnetic order is undecided, since the lowest states are too close to rank with confidence.", "Its Fermi level lies about 0.1 eV below a gap of about 7.8 eV, with 1 hole between them for every 12 atoms. The crystal's carriers and moments are those of holes in its anions' p bands. A functional without exact exchange spreads such holes too far, and so can a hybrid on the same symmetric structure. A real crystal would probably trap them, on single anions or in bonds between two, and not be a magnetic metal."]}, "run_times": {"relaxation_and_ground_state": ["The learned potential PET-MAD, first guess at the structure, which DFT may not use (12 atoms): 11 s on 4 vCPUs (AMD EPYC).", "r²SCAN single point, 8 runs: from 9 s (12 atoms, 144 k-points, light settings) to 51 s (24 atoms, 72 k-points, spin-polarised, light settings) on 4 vCPUs (Intel Xeon), summing to 3.4 min.", "r²SCAN single point, 7 runs (spin-polarised): from 12 s (24 atoms, 100 k-points, light settings) to 41 s (48 atoms, 72 k-points, light settings) on 16 vCPUs, summing to 3.1 min.", "r²SCAN relaxation (12 atoms, 243 k-points, spin-polarised, 5 steps): 19 s on 16 vCPUs (Intel Xeon).", "r²SCAN single point with band energies, 2 runs (12 atoms, 576 k-points, spin-polarised): 11 s (bands at 119 k-points) and 18 s (bands at 6 k-points) on 16 vCPUs (Intel Xeon).", "Together these used 77 vCPU-minutes."]}}